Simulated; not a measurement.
{"material": "amorphous Hf₄₂Ti₂₄Si₁₉Al₁₅ oxide", "family": "amorphous high-κ oxides", "design": {"base": "Hf", "second": "Si", "second_percent": 19, "third": "Ti", "third_percent": 24, "fourth": "Al", "fourth_percent": 15, "nitrogen": 0}, "nominal_atomic_percent": {"Al": 5.13, "Hf": 14.36, "O": 65.81, "Si": 6.5, "Ti": 8.21}, "method": "One cell of this glass, which learned potentials quenched from the melt and DFT then relaxed. One cell's values scatter about the glass's. Springs kept the hot anions from pairing. So fast a quench leaves more disorder than a real glass has, and the composition may really crystallise or unmix. VASP then calculated the cells in r²SCAN+rVV10 at one k-point, without spin. A learned potential proposes how the ions follow a strain or a field, and directions in which it slides are pinned. That can leave one cell's modulus a fifth too high. The moduli are Voigt's averages, an upper bound. Neighbours are counted within 1.32 times the cation's usual distance to its three nearest anions, and their means are over the cations. The mean bond length averages each kind of bond's median. The formation energy is from the elements' crystals and molecules, with no correction. The electrons' responses are plain r²SCAN's. The spectrum is of independent electrons on a finer mesh, with the empty bands raised by HSE06's shift. Tauc's line is fitted where α is 30,000 to 200,000 per cm, and no gap is given where it ends well below the cells' lowest transitions. The index is at 633 nm, from ε∞ in a finite field, with that spectrum's dispersion.", "check_against_measurements": {"summary": "Against measurements on dense films and bulk glasses of oxides and oxynitrides, this method's mean error, and its root-mean-square error in a change, were: density 1% low and 5% (45 cases); Young's modulus 18% low and 21% (29 cases); index 1% high and 3% (34 cases); dielectric constant κ 3% low and 37% (76 cases); Tauc gap 13% low and 23% (31 cases, and 1 with no value). Over amorphous materials of all sorts, they were 1% high and 2% for 50 bond lengths, and 1% high and 13% for 53 coordination numbers. No formation energy or thermal conductivity was compared.", "properties": {"density": {"bar": "met", "least_change_taken_as_resolved": "12%"}, "Young's modulus": {"bar": "missed, with an error in a change of 21% (23% among films), against a bar of 11% and 64% for predicting no change", "least_change_taken_as_resolved": "26%"}, "refractive index": {"bar": "missed, with an error in a change of 4.1% among films, against a bar of 3.5% and 19% for predicting no change", "least_change_taken_as_resolved": "7%"}, "dielectric constant κ": {"bar": "missed, with an error in a change of 37% (45% among films), against a bar of 15% and 90% for predicting no change", "least_change_taken_as_resolved": "57%"}, "Tauc gap": {"bar": "missed, with an error in a change of 23%, against a bar of 9% and 39% for predicting no change", "least_change_taken_as_resolved": "26%"}, "mean bond length": {"bar": "missed, with an error in a change of 2.7% among films, against a bar of 2% and 22% for predicting no change", "least_change_taken_as_resolved": "4%"}, "mean coordination number": {"bar": "missed, with an error in a change of 13% (15% among films), against a bar of 10% and 69% for predicting no change", "least_change_taken_as_resolved": "17%"}}}, "atoms_in_the_cell": {"Al": 6, "Hf": 14, "O": 65, "Si": 6, "Ti": 8}, "density_g_per_cm3": 6.289, "youngs_modulus_gpa": 124.492, "mean_coordination": 5.529, "mean_bond_length_angstrom": 1.97, "formation_energy_ev_per_atom": -3.386, "static_dielectric_constant": 16.456, "refractive_index": 2.05, "tauc_gap_ev": 4.188, "bulk_modulus_gpa": 124.311, "shear_modulus_gpa": 46.693, "electronic_dielectric_constant": 4.061, "hse06_gap_between_levels_at_gamma_ev": 4.145, "failures": [], "structure_from_the_learned_potential": {"cubic_cell_side_angstrom": 10.406, "positions_angstrom": {"Al": [[0.966, 3.495, 8.486], [2.733, 5.812, 9.65], [6.763, 0.584, 8.388], [0.381, 0.336, 5.73], [4.519, 6.646, 7.37], [4.045, 9.191, 1.804]], "Hf": [[1.82, 1.148, 0.508], [8.102, 0.319, 4.325], [2.641, 7.918, 4.919], [7.489, 5.316, 7.509], [3.546, 1.922, 8.092], [8.32, 8.141, 8.589], [2.597, 4.406, 5.963], [3.017, 4.574, 2.62], [7.719, 3.601, 3.447], [8.797, 2.628, 10.105], [0.306, 2.749, 2.979], [2.434, 0.48, 3.578], [0.795, 6.817, 7.443], [5.482, 7.161, 0.462]], "O": [[2.22, 2.393, 2.209], [0.049, 4.166, 9.91], [1.989, 6.438, 3.66], [7.962, 3.672, 1.379], [9.17, 6.664, 4.077], [6.27, 1.045, 1.972], [4.384, 1.226, 3.754], [10.066, 8.011, 2.108], [2.088, 9.847, 5.28], [5.751, 8.85, 1.833], [9.764, 2.602, 8.182], [10.256, 8.567, 8.207], [1.022, 0.015, 2.173], [9.705, 9.764, 4.719], [5.728, 4.953, 0.339], [4.913, 7.603, 4.967], [4.217, 6.599, 9.133], [4.059, 4.885, 4.499], [4.848, 8.413, 7.327], [8.321, 9.833, 2.311], [0.98, 1.549, 4.491], [6.818, 5.282, 4.004], [3.144, 8.939, 3.222], [0.66, 5.116, 6.09], [5.982, 9.052, 9.791], [0.753, 7.5, 5.579], [3.709, 8.401, 0.3], [9.145, 1.382, 5.92], [2.798, 0.151, 9.158], [2.036, 2.495, 9.495], [4.334, 2.191, 6.171], [3.658, 0.509, 1.566], [7.15, 6.763, 1.757], [2.995, 6.45, 6.461], [8.874, 1.856, 3.235], [6.65, 2.317, 4.582], [1.997, 2.866, 7.061], [7.078, 6.68, 9.469], [5.013, 0.469, 8.313], [4.419, 6.295, 2.263], [5.607, 5.382, 6.97], [1.738, 3.982, 4.183], [0.654, 9.995, 10.101], [7.51, 1.012, 10.001], [10.273, 1.951, 0.908], [7.467, 9.628, 7.511], [6.093, 0.125, 5.478], [0.929, 4.696, 1.932], [4.422, 3.613, 8.689], [1.336, 6.502, 10.398], [7.265, 2.062, 7.653], [3.256, 4.591, 0.437], [4.74, 2.285, 0.326], [7.338, 7.303, 6.767], [7.325, 8.638, 4.342], [0.887, 0.322, 7.418], [9.578, 4.234, 3.813], [1.877, 5.109, 8.258], [7.823, 4.241, 9.269], [8.351, 3.97, 6.328], [2.237, 8.368, 8.232], [9.307, 6.014, 0.764], [8.526, 9.062, 0.011], [4.705, 3.357, 2.498], [9.305, 6.319, 7.973]], "Si": [[5.323, 1.527, 5.09], [1.161, 9.614, 8.541], [8.638, 2.501, 6.952], [0.351, 5.363, 0.564], [4.809, 1.8, 1.971], [4.638, 3.84, 10.281]], "Ti": [[9.969, 9.512, 1.295], [5.26, 6.106, 3.911], [4.169, 9.196, 8.937], [0.368, 5.766, 4.367], [6.37, 8.62, 5.991], [6.973, 10.027, 0.919], [8.353, 7.728, 2.988], [7.68, 5.339, 0.423]]}}, "structure_relaxed_by_dft": {"cubic_cell_side_angstrom": 10.393, "positions_angstrom": {"Al": [[0.948, 3.517, 8.487], [2.702, 5.859, 9.655], [6.734, 0.614, 8.349], [0.411, 0.351, 5.739], [4.516, 6.628, 7.362], [4.048, 9.163, 1.803]], "Hf": [[1.834, 1.137, 0.514], [8.115, 0.313, 4.341], [2.658, 7.904, 4.907], [7.485, 5.31, 7.506], [3.469, 1.886, 8.066], [8.303, 8.14, 8.568], [2.615, 4.399, 5.94], [3.026, 4.574, 2.604], [7.722, 3.588, 3.447], [8.805, 2.611, 10.121], [0.322, 2.746, 2.988], [2.452, 0.472, 3.579], [0.786, 6.822, 7.415], [5.466, 7.117, 0.466]], "O": [[2.227, 2.377, 2.201], [0.041, 4.162, 9.928], [2.001, 6.415, 3.652], [7.968, 3.658, 1.377], [9.152, 6.655, 4.069], [6.267, 1.055, 1.927], [4.394, 1.234, 3.733], [10.049, 8.009, 2.123], [2.114, 9.833, 5.291], [5.756, 8.837, 1.826], [9.738, 2.612, 8.187], [10.231, 8.595, 8.161], [1.041, 10.393, 2.174], [9.711, 9.745, 4.746], [5.715, 4.918, 0.315], [4.913, 7.595, 4.961], [4.214, 6.584, 9.124], [4.077, 4.896, 4.484], [4.836, 8.391, 7.314], [8.308, 9.831, 2.318], [1.002, 1.54, 4.489], [6.838, 5.283, 3.989], [3.15, 8.914, 3.22], [0.678, 5.123, 6.07], [5.969, 9.049, 9.767], [0.765, 7.508, 5.55], [3.716, 8.377, 0.3], [9.165, 1.382, 5.93], [2.794, 0.12, 9.186], [1.999, 2.481, 9.479], [4.276, 2.188, 6.141], [3.656, 0.486, 1.578], [7.12, 6.74, 1.749], [2.997, 6.433, 6.449], [8.876, 1.854, 3.256], [6.644, 2.325, 4.592], [1.955, 2.898, 7.053], [7.067, 6.672, 9.451], [4.984, 0.47, 8.289], [4.42, 6.289, 2.239], [5.599, 5.36, 6.968], [1.77, 3.959, 4.17], [0.641, 9.985, 10.094], [7.501, 1.013, 9.95], [10.262, 1.922, 0.933], [7.435, 9.627, 7.492], [6.06, 0.121, 5.464], [0.935, 4.679, 1.947], [4.374, 3.572, 8.647], [1.315, 6.523, 0.042], [7.224, 2.073, 7.577], [3.236, 4.604, 0.42], [4.667, 2.274, 0.322], [7.319, 7.294, 6.77], [7.327, 8.624, 4.341], [0.967, 0.352, 7.422], [9.58, 4.233, 3.802], [1.845, 5.138, 8.276], [7.825, 4.227, 9.256], [8.366, 3.983, 6.308], [2.224, 8.33, 8.24], [9.277, 6.005, 0.81], [8.505, 9.04, 0.024], [4.704, 3.358, 2.491], [9.29, 6.325, 7.967]], "Si": [[5.313, 1.538, 5.088], [1.166, 9.601, 8.544], [8.63, 2.51, 6.938], [0.338, 5.366, 0.595], [4.796, 1.794, 1.965], [4.599, 3.829, 10.237]], "Ti": [[9.965, 9.518, 1.318], [5.276, 6.103, 3.89], [4.184, 9.176, 8.93], [0.371, 5.771, 4.354], [6.359, 8.617, 5.984], [6.968, 10.007, 0.902], [8.326, 7.71, 2.973], [7.668, 5.316, 0.407]]}}, "run_times": ["melt and quench on the learned potential PET-MAD-S 1.6 (with VASP's single points, to correct its pressure), 6 runs (97 to 100 atoms): 4,872 to 9,460 s each on 4 vCPUs (AMD EPYC).", "r²SCAN+rVV10 relaxation in VASP, 6 runs (97 to 100 atoms): 485 to 1,251 s each on 16 vCPUs (AMD EPYC).", "r²SCAN response to a field in VASP, 4 runs (97 to 100 atoms): 781 to 2,022 s each on 16 vCPUs (AMD EPYC, Intel Xeon).", "r²SCAN+rVV10 force constants in VASP, 4 runs (97 to 100 atoms): 426 to 849 s each on 16 vCPUs (AMD EPYC, Intel Xeon).", "r²SCAN+rVV10 elastic constants in VASP, 5 runs (97 to 100 atoms): 1,238 to 1,888 s each on 16 vCPUs (AMD EPYC, Intel Xeon).", "HSE06 levels in VASP, 4 runs (97 to 100 atoms): 225 to 283 s each on 16 vCPUs (AMD EPYC).", "r²SCAN optical spectrum in VASP, 4 runs (97 to 100 atoms): 428 to 1,143 s each on 16 vCPUs (AMD EPYC, Intel Xeon).", "r²SCAN+rVV10 elastic constants in VASP, with no result: 3,139 s on 16 vCPUs (AMD EPYC)."]}